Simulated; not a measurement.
{"formula": "TiAl", "space_group": "P4/mmm", "property": "dilute substitutional solute", "of": {"solute": "Bi"}, "method": {"name": "r²SCAN supercell, relaxed in a fixed cell and corrected for its strain", "program": "dft", "known_error": "In pure non-magnetic metals, plain r²SCAN missed 22 measured heats of solution by 0.13 eV on average and up to 0.5, 32 changes of volume by 0.6 Å³ and up to 3.8, with transition metals' the worst, and 18 bindings with a vacancy by 0.07 eV and up to 0.2, and all three heats at saturation were 0.3 to 0.7 eV too high; no compound was checked; no magnet was checked in this functional."}, "notes": ["Those differ slightly, which adds to the error of any difference between the runs, and can by itself fail a check.", "One atom of Bi took the place of one of Al or Ti in an antiferromagnetic supercell of 48 atoms that repeats every 9.4 Å, and the atoms were relaxed in the fixed cell. Each of two unlike sites was calculated.", "No site between the atoms was calculated. Each relaxation kept its starting symmetry, so a lower form with less would have been missed. Zero-point motion and the entropy of vibrations are left out."], "caution": "The crystal's structure or ground state is in some doubt; see the notes after the results.", "structure": {"cell": {"a": 2.81, "c": 4.075}, "sites": [["Ti", "1a", 0, 0, 0], ["Al", "1d", 0.5, 0.5, 0.5]], "relaxed_in": "r²SCAN", "starting_structure": "a calculated one from the Materials Project"}, "values": {"replaces": "Al", "heat_of_solution_from_its_element_eV": 0.49, "chemical_potential_of_the_replaced_atom_for_that_heat_from_its_element_eV": -0.74, "heat_of_solution_at_saturation_eV": null, "change_of_volume_Å3_per_solute_atom": 9.6}, "ground_state": {"method": "r²SCAN", "program": "dft", "energy_above_hull_meV_per_atom": 0, "magnetic_order": "antiferromagnetic", "kind_of_order_is_decided_in_this_method": false}, "notes_on_the_results": {"notes": ["With the Bi on Ti, a check fails. It changes the moments of atoms over 5.7 Å away by up to 0.5 μB, so the supercell has left the crystal's magnetic state. So any figure below for the heat at saturation is only as calculated, and doesn't count as a value.", "Its heat of solution on Al is 0.49 eV, counted from rhombohedral Bi (space group R-3m). That is for the growth of the host that favours the solute most, with a chemical potential, counted from the element at 0 K, of −0.74 eV for Al, in equilibrium with solid Ti₃Al from the Materials Project. It would be 1.66 eV on Ti, in the growth that favours each. So those differences aren't site preferences. In a growth in which the host is poorest in Al, the Bi prefers the site of Al to that of Ti by 1.40 eV. In a growth in which the host is poorest in Ti, the Bi prefers the site of Al to that of Ti by 0.95 eV. At saturation the heat on Al is 0.86 eV, with chemical potentials, counted from the elements at 0 K, of −0.16 eV for Bi and −0.52 eV for Al, in equilibrium with solid TiAl₂ from the Materials Project and solid Ti₄AlBi₂ from OQMD. That heat depends on how stable solid Ti₄AlBi₂ really is, for which only a predicted structure was used. The higher that is, the less dissolves.", "Relaxing moves the nearest atoms: 4 Al by 0.11 Å outwards on average; 8 Ti by 0.06 Å outwards on average. By the cell's stress and the host's bulk modulus, each atom of Bi would swell the crystal by 9.6 Å³, or 59% of a mean atom's volume. For the fixed cell's strain, 0.03 eV has been taken off its energy there. The Bi has next to no moment.", "The remaining notes are on the crystal's structure and ground state.", "The magnetic order is undecided, since the lowest states are too close to rank with confidence. Only some starts reach its moments, and DFT often gives such a metal moments that the real one lacks, so this one's may not be real."]}, "run_times": {"this_property": ["Choice of a supercell: 3 s on 16 vCPUs (AMD EPYC).", "r²SCAN single point, 4 runs (spin-polarised): from 29 s (4 atoms, 2,520 k-points) to 9.2 min (48 atoms, 210 k-points) on 16 vCPUs (AMD EPYC), summing to 11 min.", "r²SCAN relaxation in a fixed cell, 4 runs (48 atoms, 3×3×3 k-mesh, spin-polarised): from 98 s (4 steps) to 3.0 min (6 steps) on 16 vCPUs (AMD EPYC), summing to 8.9 min.", "r²SCAN single point (48 atoms, 210 k-points, spin-polarised): 2.4 h on 16 vCPUs (AMD EPYC).", "Together these used 43 vCPU-hours.", "Its runs, timed or not, include those on the perfect crystal, but not any shared ones behind its elements' energies and its competing phases."]}}